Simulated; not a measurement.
{"formula": "Y3Ni2In3", "space_group": "P-62m", "property": "surface energy and work function", "of": {"face": "(1 1 -2 1)", "terminations": ["In, with Y at 0.48 Å beneath it as cut", "2 Ni, with 2 Y at 0.21 Å beneath it as cut"]}, "method": {"name": "r²SCAN on a slab", "program": "dft", "known_error": "In our r²SCAN tests, work functions were 0.2 eV too low on average and up to 0.7 (37 faces of 16 crystals), and five elements' mean surface energies within 21% of measurement; compounds' are untested."}, "notes": ["The slab has no spin, so any moment that Ni would take up at the face is left out.", "The surface stress is rough: in our test on one face of a metal, it went from 0.8 to 1.9 N/m with the mesh and the thickness.", "The cut breaks 13.3 Y–In (3.14 to 3.28 Å), 8.9 Y–Ni (2.89 Å), 7.4 In–In (3.08 to 3.65 Å), 4.4 Y–Y (3.65 Å) and 3.0 Ni–In (2.91 Å) bonds per nm², for the two new faces together.", "The slab's two sides differ, so its energy and stress are their means, and any pair of numbers is in the order of the terminations.", "The slab is bare and stoichiometric. A learned potential (PET-OMat) chose its cut and starting positions, from which r²SCAN relaxed it, with its middle held. A reconstruction may have been missed, and no other thickness was tried."], "structure": {"cell": {"a": 7.466, "c": 3.646}, "sites": [["Y", "3f", 0.4199, 0, 0], ["Ni", "2d", "1/3", "2/3", 0.5], ["In", "3g", 0.7617, 0, 0.5]], "relaxed_in": "r²SCAN", "starting_structure": "a calculated one from the Alexandria database", "slab": {"atoms": 32, "thickness_A": 10.4, "surface_cell": {"a": 8.31, "b": 8.31, "gamma": 102.2}}}, "values": {"mean_surface_energy_J_per_m2": 1.11, "work_function_eV": [3.78, 3.49], "mean_tensile_surface_stress_averaged_over_directions_N_per_m": 0.7, "outer_atoms_move_out_from_slab_middle_A": [{"In": -0.11}, {"Ni": -0.29}]}, "ground_state": {"method": "r²SCAN", "program": "dft", "energy_above_hull_meV_per_atom": 48, "magnetic_order": "none"}, "notes_on_the_results": {"notes": ["Another cut of this face gives 1.14 J/m², as the mean of its two sides."]}, "run_times": {"this_property": ["The learned potential PET-OMat, first guess at the structure, which DFT may not use (8 atoms): 7 s on 4 vCPUs (Intel Xeon).", "The learned potential PET-OMat, screening and relaxations of candidate slabs, 3 runs (at most 112 atoms): from 37 s (1 face) to 2.1 min (9 faces) on 16 vCPUs, summing to 3.7 min.", "r²SCAN relaxation in a fixed cell, 6 runs (cell with vacuum): from 20 s (16 atoms, 50 k-points, 5 steps) to 4.2 min (64 atoms, 15 k-points, 6 steps) on 16 vCPUs (AMD EPYC), summing to 7.2 min.", "r²SCAN single point, 8 runs: from 28 s (16 atoms, 120 k-points, cell with vacuum) to 7.5 min (64 atoms, 28 k-points, cell with vacuum) on 16 vCPUs, summing to 14 min.", "r²SCAN single point, 3 runs (8 atoms): from 2.4 min (1,225 k-points) to 2.5 min (1,350 k-points) on 4 vCPUs (Intel Xeon), summing to 7.3 min.", "Together these used 7.0 vCPU-hours.", "These runs were for 6 cuts of its faces together."]}}